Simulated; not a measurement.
{"formula": "CaRh2RuO6", "space_group": "R3", "property": "relaxed structure and formation energy", "method": {"name": "r²SCAN", "program": "dft", "known_error": "On oxides and halides in our tests, it missed measured formation enthalpies by 0.07 eV per atom and volumes by 1% on average. Its competing phases and elements may have used any of our builds. Put on one zero, their energies agreed within 0.13 meV per atom in nine of ten, but about one magnetic run in fifty ended in another state."}, "notes": ["A learned potential took the relaxation's first steps, and DFT finished it. No distortion of lower symmetry was looked for, except any that an order of spins or orbitals brings, so the crystal may be unstable against one.", "The hull is built from a list of measured and predicted phases of these elements, in the same method. Most of those were relaxed by a learned potential and then loosely by DFT, which in a few left the potential's cell as it was.", "In our tests the cohesive energies of 22 transition metals missed by 0.4 eV per atom on average, and a compound carries its elements' errors in proportion.", "A label such as Rh1 counts that element's sites, in the structure's order.", "The formation energy is relative to fcc Ca, fcc Rh, hcp Ru and O₂ molecules.", "Our list of phases has no other structure of this formula, so none was compared.", "The calculation leaves out spin–orbit coupling, which is strong on Ru, and can change or remove the moments, and with them the order and any gap.", "r²SCAN can choose the wrong magnetic order, or give one to a crystal that really has none."], "caution": "Some of these results are doubtful; see the notes after them.", "values": {"formation_energy_eV_per_atom": -1.415, "energy_above_hull_meV_per_atom": 107, "cohesive_energy_eV_per_atom": 5.05, "band_gap_eV": 0.16, "density_g_per_cm3": 6.47, "volume_Å3_per_atom": 11.36, "magnetic_order": "ferromagnetic", "kind_of_order_is_decided_in_this_method": false, "net_moment_μB_per_formula_unit": 2.0, "dimensions_of_bonding": 3, "is_polar": true, "nearest_neighbours_Å": {"Ru–O": 1.99, "Rh–O": 2.03, "Ca–O": 2.21}, "neighbours": {"Ca": "6 O (3 at 2.21 and 3 at 2.40 Å) [CaO₆ octahedron, angles 75 to 107°]", "Rh1": "6 O (3 at 2.03 and 3 at 2.08 Å) [RhO₆ octahedron, angles 81 to 98°]", "Rh2": "6 O (3 at 2.04 and 3 at 2.12 Å) [RhO₆ octahedron, angles 76 to 97°]", "Ru": "6 O (3 at 1.99 and 3 at 2.03 Å) [RuO₆ octahedron, angles 82 to 102°]", "O1": "1 Ru at 2.03 Å, 2 Rh at 2.04 and 2.08 Å and 1 Ca at 2.40 Å", "O2": "1 Ru at 1.99 Å, 2 Rh at 2.03 and 2.12 Å and 1 Ca at 2.21 Å"}, "shortest_distances_of_other_pairs_Å": {"Rh–Ru": 2.8, "Ca–Rh": 2.9, "Ca–Ru": 3.72, "Rh–Rh": 3.78}, "lowest_mixture_of_other_formulas": [{"formula": "CaRh2O4", "space_group": "Pnma", "share_of_atoms": 0.7, "formation_energy_eV_per_atom": -1.662, "structure_is_from": "the Materials Project"}, {"formula": "RuO2", "space_group": "P4_2/mnm", "share_of_atoms": 0.3, "formation_energy_eV_per_atom": -1.193, "structure_is_from": "the Materials Project"}], "energy_above_that_mixture_meV_per_atom": 107}, "structure": {"cell": {"a": 5.267, "c": 14.189}, "sites": [["Ca", "3a", 0, 0, 0], ["Rh", "3a", 0, 0, 0.2047], ["Rh", "3a", 0, 0, 0.7134], ["Ru", "3a", 0, 0, 0.5162], ["O", "9b", 0.0156, 0.3418, 0.7864], ["O", "9b", 0.0694, 0.7043, 0.2747]], "relaxed_in": "r²SCAN", "before_relaxation": {"source": "a calculated one from the Alexandria database", "space_group": "R3", "cell": {"a": 5.337, "c": 14.38}, "sites": [["Ca", "3a", 0, 0, 0], ["Rh", "3a", 0, 0, 0.2049], ["Rh", "3a", 0, 0, 0.7146], ["Ru", "3a", 0, 0, 0.5161], ["O", "9b", 0.0142, 0.344, 0.7861], ["O", "9b", 0.0682, 0.7031, 0.2739]]}}, "notes_on_the_results": {"notes": ["Through its 6 O, Ca shares a face with 1 Rh, edges with 3 Rh, and corners with 3 Rh and 6 Ru. Through its 6 O, Rh1 shares a face with 1 Ca, edges with 3 Ru, and corners with 3 Ca and 6 Rh (Rh–O–Rh 133 to 143°). Through its 6 O, Rh2 shares a face with 1 Ru, edges with 3 Ca, and corners with 6 Rh (Rh–O–Rh 133 to 143°) and 3 Ru. Through its 6 O, Ru shares a face with 1 Rh, edges with 3 Rh, and corners with 6 Ca and 3 Rh.", "The magnetic order is undecided, since an order that lay near or below parallel spins in rougher runs has no final run on this structure.", "A distortion to a lower symmetry shifts atoms by up to 0.04 Å, which is averaged out in the structure that is given. Before that averaging, half of Ru has 6 O at 1.97 to 2.04 Å and half has 6 O at 1.97 to 2.05 Å.", "Whether the band gap is direct is left open, since the calculated cell, of 40 atoms, is nearly 4 copies of a smaller one, whose bands it folds together.", "Without a U, the gap in r²SCAN of a compound with moments on an open d shell can be several times too narrow.", "The bands are those of the cell of 40 atoms that gives the energy. It is made of copies or near copies of a smaller one, of 10 atoms, but a fresh run in that ended 2.6 meV per atom higher, with no gap on its own k-mesh. Such a difference can come from another state of the electrons, from a slight distortion that is lost, or from the k-mesh.", "A further start on the same structure and k-points, with the DFT code's light search for a lower state, ended at the same energy, as far as two builds can be compared. That search tries few states, and is no full test of this one's stability, so there may be a lower one, with other bands."]}, "run_times": {"relaxation_and_ground_state": ["The learned potential PET-MAD, first guess at the structure, which DFT may not use (10 atoms): 11 s on 4 vCPUs (AMD EPYC).", "r²SCAN single point, 7 runs (10 atoms): from 10 s (320 k-points, light settings) to 18 s (320 k-points, spin-polarised, light settings) on 4 vCPUs (AMD EPYC), summing to 1.8 min.", "r²SCAN single point, 15 runs (spin-polarised): from 5 s (10 atoms, 392 k-points, light settings) to 2.9 min (40 atoms, 128 k-points) on 16 vCPUs (AMD EPYC), summing to 12 min.", "r²SCAN relaxation, 6 runs (spin-polarised): from 19 s (10 atoms, 7×7×7 k-mesh, 6 steps) to 6.5 min (40 atoms, 128 k-points, 6 steps) on 16 vCPUs (AMD EPYC), summing to 14 min.", "r²SCAN single point, 4 runs (20 atoms, 196 k-points, spin-polarised, light settings): 18 to 22 s each on 16 vCPUs, summing to 78 s.", "r²SCAN single point with band energies, 2 runs (40 atoms, 128 k-points, spin-polarised): 3.8 min (bands at 68 k-points) and 8.6 min (bands at 155 k-points) on 16 vCPUs (Intel Xeon).", "r²SCAN single point with a light search for a lower state (40 atoms, 128 k-points, spin-polarised): 14 min on 16 vCPUs (Intel Xeon).", "Together these used 14 vCPU-hours."]}}